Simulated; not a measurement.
{"what": "Modifying a surface, as before an etch: H replaced by F, on diamond(111), with one H on each top C atom", "coverage": "1 exchange in the cell, which is 1.1 per nm², or 1/16 for each (1×1) cell of the unreconstructed face", "series": "The coverage changes, through 1, 4, 8, 12 and 16 in the cell.", "method": "Plane-wave PAW DFT in our DFT code, with a smooth cutoff centred on 570 eV, a Γ-centred 3×3 mesh, a dipole correction, and Gaussian smearing of 0.02 eV, extrapolated to zero. Slabs and gases were relaxed in r²SCAN+rVV10. RPBE, rev-vdW-DF2 and HSE06 are single points on the r²SCAN+rVV10 structures and lattice, and of those only rev-vdW-DF2 has dispersion. The cell keeps the untreated lattice, so a modified layer can be strained. Energies have no zero-point, thermal or spin–orbit terms, and none is a barrier. Each slab's energy had a search for lower electronic states, spin-polarised ones included (a lighter one in HSE06). Each gas is the lowest of a few shapes, in each functional's own lowest spin, which needn't be the measured ground state.", "starting_surface": "C₉₆H₃₂, over 87.7 Å². The slab was cut from the bulk crystal, with 3 bilayers and an H-capped back. The lowest bilayer and its H are held.", "search": "Basin hopping with short anneals, on the learned potentials PET-MAD-XS and PET-MAD-S (1.6), which have no spin, tried 4,354 structures, with the added atoms on the surface, in its bonds and beneath it. The lowest structures with other added elements were also tried here, first on a learned potential. The surface's own atoms could move, but none was added or lost beyond the exchange, which fixes only the net composition. A structure didn't count if a molecule had come off (but for a hydride that hydrogen bonds hold), if two like added atoms had bonded, if one lay among the held atoms, or if it stood over 6 Å above the starting top. DFT calculated 1 of them and relaxed 1, with PET-MAD-S choosing the optimiser's steps. The lowest in this cell needn't be the real surface's form, nor one that it can reach.", "known_errors": "This kind's check against measurements passed for structures, and missed for energies and levels. In r²SCAN+rVV10, 25 bond lengths of adatoms on metals, Si and Ge were off by a mean 1.3% (0.03 Å), and the commonest site was right in all 30 layers, though for I on Ni(100) the lowest structure was a rebuilt one, and not the measured overlayer. It overbound H, O, Cl and I on metals by a mean 12% of the bond to the free atom (0.41 eV in 14 cases, against a mark of 8%), and by 28% in the four with a halogen. On those 14, rev-vdW-DF2 erred by 12% and RPBE by 5%. They take the lowest calculated coverage, which can be below the measured one. In r²SCAN+rVV10, eight changes of a work function, ionisation energy or electron affinity were off by a mean 38% (0.51 eV, against a mark of 25%), and 11 of 12 measured signs were right. The largest error was 87% (2.6 eV), for O on diamond, where the search found a rebuilt layer that the real surface needn't have. No binding energy was checked on a semiconductor. Against nine measured enthalpies of reactions among main-group gases, the bare electronic energies were off by a mean 2% (0.16 eV) in r²SCAN+rVV10, 8% in RPBE, 5% in rev-vdW-DF2 and 2% in HSE06. Against four of tungsten's fluorides, which also lack spin–orbit coupling, r²SCAN+rVV10 overbound by a mean 7% (0.9 eV). Removal energies haven't been checked against measurements, and aren't etch rates. They can jump by several eV between coverages, with how well the hole heals. Of about 1,600 whose remaining atoms another calculation also reached, a fifth were over 10% lower with the rest in its lowest known form. RPBE's removal energies can be far below the others'. In one test each on Si, TiN and HfO₂, relaxing the slabs in RPBE at its own volume raised them by 1, 5 and 19% (up to 0.65 eV), which closed under a fifth of that difference. A second search, twice as hard and from another seed, ended over 0.05 eV a cell above or below the first in 3 of 78 plain overlayers, and in 33 of 76 rebuilt layers. Those 33 differed by a median 3% of the mean reaction energy (0.04 eV), and four by over 10%. On the same structures and one k-point, VASP differed from our DFT code by a mean 0.7% in both 173 reaction energies (0.01 eV) and 100 removal energies (0.03 eV).", "lowest_structure_in_r²SCAN+rVV10": "The added atoms lie on the surface, and break none of its back bonds.", "reaction_energies_eV (negative is downhill)": [{"reaction": "H(surface) + HF(g) → F(surface) + H₂(g)", "mean_from_the_starting_surface": {"r²SCAN+rVV10": 0.61, "RPBE": 0.84, "rev-vdW-DF2": 0.62, "HSE06": 0.84}, "methods_on_its_sign": "they agree"}, {"reaction": "H(surface) + 1/2 F₂(g) → F(surface) + 1/2 H₂(g)", "mean_from_the_starting_surface": {"r²SCAN+rVV10": -2.2, "RPBE": -1.86, "rev-vdW-DF2": -2.09, "HSE06": -2.06}, "methods_on_its_sign": "they agree"}], "taking_off_an_atom": {"about": "The energy to take one atom of the surface into the gas, alone or with ligands from within 5 Å. PET-MAD-S ranked up to 12 unlike atoms that have enough within that reach, mostly with only their own and the nearest others, and DFT relaxed what the easiest of those left behind. That had no further search, so each value is an upper bound on its reaction's energy in this cell. A lone atom was taken from a modified site. Bonds and moves are net changes, since a like atom can drop into the hole. Only these products were tried.", "from_this_surface": [{"leaves_as": "CF(g)", "its_unpaired_electrons_in_r²SCAN+rVV10": 1, "energy_eV": {"r²SCAN+rVV10": 9.94, "RPBE": 8.9, "rev-vdW-DF2": 9.85, "HSE06": 10.11}, "methods_on_the_sign": "they agree", "bonds_cut": {"C–C": 3}, "its_ligands": "It had 1 of its 1 ligand already.", "atoms_tried": 4, "largest_move_of_the_rest_Å": 0.11}], "from_the_starting_surface": [{"leaves_as": "CH(g)", "its_unpaired_electrons_in_r²SCAN+rVV10": 1, "energy_eV": {"r²SCAN+rVV10": 11.48, "RPBE": 10.68, "rev-vdW-DF2": 11.51, "HSE06": 11.79}, "methods_on_the_sign": "they agree", "bonds_cut": {"C–C": 3}, "its_ligands": "It had 1 of its 1 ligand already.", "atoms_tried": 2, "largest_move_of_the_rest_Å": 0.11}]}, "the_modified_layer": {"about": "All in r²SCAN+rVV10, as means over each group. For the surface's own atoms, two numbers are the values before and after the modification. Bonds are judged by distance. A back bond joins two of the starting surface's atoms, other than H and terminal groups, and counts as broken once it's 25% longer or another atom has gone into it. ICOHP (more negative for a stronger covalent bond, and not a bond energy) and the bond order ICOBI come from our DFT code's own, still provisional projection, and compare only between bonds of the same elements. Bader's charges are left out where their basins are in doubt. Löwdin's depend on the projection, and show only trends.", "added_atoms": [{"atoms": "1 F, bonded to 1 C", "height_over_those_Å": 1.42, "Bader_charge_e": -0.68, "Löwdin_charge_e": -0.33, "F–C": {"length_Å": 1.424, "ICOHP_eV": -10.43, "ICOBI": 0.81}}], "lowest_and_highest_added_atom_over_the_starting_top_Å": [0.3, 0.3], "mean_distance_to_the_nearest_like_added_atom_Å": {"F": 10.06}, "the_surface's_atoms": [{"atoms": "1 C, bonded to 1 F of the added atoms", "rise_Å": -0.02, "Bader_charge_e": [0.02, 0.48], "change_of_Löwdin_charge_e": 0.45, "back_bonds_an_atom": {"before": 3.0, "kept": 3.0}, "kept_back_bonds": {"to": "C", "length_Å": [1.532, 1.529], "ICOHP_eV": [-10.78, -11.03], "ICOBI": [0.967, 0.953]}}], "broken_back_bonds_in_the_cell": 0}, "levels_eV": {"about": "The edges are the highest filled and lowest empty levels on the mesh, from the vacuum over the top face. The whole slab's are often states of its untreated back, so the upper half's take only levels with a third or more of their weight above about the starting slab's middle, and can jump by 1 eV or more as a level crosses that share. They are a thin slab's, which may be surface states, and aren't the bulk's ionisation energy or electron affinity.", "edges": {"r²SCAN+rVV10": {"before": {"whole_slab": [-3.81, -0.7], "upper_half": [-3.81, -0.7]}, "after": {"whole_slab": [-4.13, -0.94], "upper_half": [-4.13, -0.51]}}, "HSE06": {"before": {"whole_slab": [-4.24, -0.72], "upper_half": [-4.24, -0.72]}, "after": {"whole_slab": [-4.58, -1.0], "upper_half": [-4.58, -0.59]}}}, "rise_of_the_vacuum_level_over_the_held_atoms'_potential": {"r²SCAN+rVV10": 0.32, "RPBE": 0.31, "rev-vdW-DF2": 0.3, "HSE06": 0.35}}, "other_structures": {"others_that_r²SCAN+rVV10_relaxed_to_within_0.01_to_0.2_eV_a_cell": 0}, "structure": {"about": "Relaxed in r²SCAN+rVV10, in Cartesian Å, and without its 48 deepest atoms.", "cell": [[10.062, 0.0, 0.0], [-5.031, 8.714, 0.0], [0.0, 0.0, 26.0]], "added": ["F 0.00 2.90 9.10"], "others": ["H 1.26 5.09 8.81", "H 8.80 0.72 8.81", "H -1.26 5.09 8.81", "H 7.54 2.90 8.81", "H 2.52 2.90 8.81", "H 1.26 0.72 8.81", "H 6.29 5.08 8.81", "H 5.03 7.26 8.81", "H 3.77 5.08 8.81", "H 2.52 7.26 8.81", "H -2.52 7.26 8.81", "H 5.03 2.90 8.81", "H 0.00 7.26 8.81", "H 3.77 0.73 8.81", "H 6.29 0.73 8.81", "C 8.80 0.73 7.71", "C 7.54 2.90 7.71", "C -1.26 5.09 7.71", "C 1.26 5.09 7.71", "C 2.52 2.90 7.71", "C 1.26 0.73 7.71", "C 3.77 5.08 7.70", "C 6.29 5.08 7.70", "C 5.03 7.26 7.70", "C 2.52 7.26 7.70", "C -2.52 7.26 7.70", "C 0.00 7.26 7.70", "C 5.03 2.90 7.70", "C 3.77 0.73 7.70", "C 6.29 0.73 7.70", "C 0.00 2.90 7.68", "C 0.00 1.45 7.22", "C -1.26 3.63 7.22", "C 1.26 3.63 7.22", "C 5.03 5.81 7.22", "C 3.77 7.99 7.21", "C 2.52 5.81 7.21", "C 1.26 7.99 7.21", "C 5.03 1.45 7.21", "C 3.77 3.63 7.21", "C 6.29 3.63 7.21", "C -2.52 5.81 7.21", "C -3.77 7.99 7.21", "C -1.26 7.99 7.21", "C 7.55 1.45 7.21", "C 0.00 5.81 7.21", "C 2.52 1.45 7.21", "C 3.77 7.99 5.67", "C 0.00 5.81 5.67", "C 2.52 1.45 5.67", "C 2.52 5.81 5.67", "C 3.77 3.63 5.67", "C 7.55 1.45 5.67", "C 6.29 3.63 5.67", "C -2.52 5.81 5.67", "C -3.77 7.99 5.67", "C 5.03 5.81 5.67", "C -1.26 7.99 5.67", "C 1.26 7.99 5.67", "C 5.03 1.45 5.67", "C 0.00 1.45 5.67", "C -1.26 3.63 5.67", "C 1.26 3.63 5.67", "C 2.52 4.36 5.16", "C 5.03 8.71 5.16", "C 7.55 4.36 5.16", "C 3.77 6.54 5.16", "C 5.03 4.36 5.16", "C 6.29 6.54 5.16", "C 1.26 6.54 5.16", "C 5.03 0.00 5.16", "C 3.77 2.18 5.16", "C 2.52 8.71 5.16", "C 6.29 2.18 5.16", "C -1.26 6.54 5.16", "C -2.52 8.71 5.16", "C 8.80 2.18 5.15", "C 1.26 2.18 5.15", "C 0.00 4.36 5.15"]}, "run_times": ["r²SCAN+rVV10 relaxation of the starting surface in our DFT code, with other functionals' single points (128 atoms): 671 s on 16 vCPUs (AMD EPYC 9755).", "r²SCAN+rVV10 relaxations of a gas in our DFT code, with other functionals' single points, 5 runs (2 atoms): 29 to 1,851 s each on 8 vCPUs (AMD EPYC).", "relaxations with the treatment undone, on the learned potential PET-MAD-S (1.6): 116 s on 16 vCPUs (Intel Xeon 6975P-C).", "r²SCAN+rVV10 relaxations of the surfaces that products leave behind, in our DFT code, with other functionals' single points, 2 runs (126 atoms): 1,801 to 3,069 s each on 16 vCPUs (AMD EPYC, Intel Xeon 6975P-C).", "HSE06 single points in our DFT code, from r²SCAN+rVV10's states, 2 runs (128 atoms): 53 to 67 s each on one H100.", "a look for atoms to remove, on the learned potential PET-MAD-S (1.6), 2 runs: 67 to 130 s each on 16 vCPUs (AMD EPYC 9755).", "basin hopping on the learned potentials PET-MAD-XS and PET-MAD-S (1.6), 2 runs (128 atoms): 1,492 to 1,544 s each on 16 vCPUs (AMD EPYC).", "r²SCAN+rVV10 relaxations of a coverage's candidates in our DFT code, with other functionals' single points (128 atoms): 534 s on 16 vCPUs (Intel Xeon 6975P-C).", "relaxations with a learned potential, and not DFT, 2 runs (128 atoms): 1 s each on one shared H100."]}